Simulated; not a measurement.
{"formula": "LaIn3", "space_group": "Pm-3m", "property": "electric field gradients and quadrupole couplings", "method": {"name": "r²SCAN", "program": "dft", "known_error": "In our tests on 74 crystals, 83 quadrupole couplings of various elements lay typically 10% from the measured ones, and within 25% four times in five, though small ones can be far off."}, "notes": ["The gradients are for atoms at rest. Vzz is the tensor's principal value of largest size. A coupling is the size of eQVzz/h, for the isotope's tabulated quadrupole moment Q (Stone, IAEA, INDC(NDS)-0833, 2021).", "Spin–orbit coupling is left out, which can move the gradients at and beside In. In our tests it moved some heavy elements' by next to nothing, and Bi's in Bi₂Se₃ by over half.", "The remaining notes are on the crystal's structure and ground state.", "A real form can lie above another if it is made at high pressure or temperature. DFT can also misrank two forms, as r²SCAN puts rutile above anatase, and hcp Co above bcc."], "caution": "The crystal's structure or ground state is in some doubt; see the notes after the results.", "values": {"sites": {"La": {"Vzz_1e21_V_per_m2": 0.0}, "In": {"Vzz_1e21_V_per_m2": 11.9, "asymmetry": 0.0, "Vzz_axis": "along ⟨100⟩", "isotope": "115In", "quadrupole_coupling_size_MHz": 222, "highest_NQR_line_MHz": 37.1}}}, "structure": {"cell": {"a": 4.767}, "sites": [["La", "1a", 0, 0, 0], ["In", "3c", 0, 0.5, 0.5]], "relaxed_in": "r²SCAN", "starting_structure": "a calculated one from the Materials Project"}, "ground_state": {"method": "r²SCAN", "program": "dft", "energy_above_hull_meV_per_atom": 10, "magnetic_order": "none"}, "notes_on_the_results": {"notes": ["By Löwdin's projections, In's p orbital along the axis of Vzz holds 0.53 electrons, and the two across it 0.68 each on average. These counts move charge from anions to cations, so they compare only between sites with like neighbours, and to about 0.03 electron. So small an imbalance says little about the gradient.", "The remaining notes are on the crystal's structure and ground state.", "The crystal lies 10 meV per atom above another structure of this formula, one built by analogy with a form of LaAl₃, in space group P6_3/mmc."]}, "run_times": {"this_property": ["r²SCAN single point with electric field gradients, 2 runs (4 atoms): 6 s (3,456 k-points) and 12 s (9,826 k-points) on 4 vCPUs (AMD EPYC).", "r²SCAN single point (4 atoms, 2,048 k-points): 5 s on 4 vCPUs (AMD EPYC).", "Together these used 92 vCPU-seconds."]}}